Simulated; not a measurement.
{"formula": "HfFeIr", "space_group": "Imma", "property": "optical response and colour of a metal", "method": {"name": "r²SCAN", "program": "dft", "known_error": "In our tests on 21 metals, its reflectance near 633 nm missed the measured one by 4 percentage points in the median, but by 19 to 28 in copper, TiN and AuAl₂, and in an earlier test by 38 in VN."}, "notes": ["The spectrum is that of independent particles, without local fields or spin–orbit coupling. The free electrons' damping isn't calculated, but taken as 0.1 eV. The transitions between bands are smeared by 0.1 eV, and their lifetimes, which would smooth peaks and dips, are left out.", "A reflectance is a flat surface's at normal incidence, and the colour is that of its mirror reflection in daylight. They and ε are means over polarisations. The film is free-standing and has that mean ε, and the sunlight is AM1.5G. The sphere is far smaller than the wavelength, and a value for a range is a mean over photon energy.", "These are the figures of the magnetic order that is given, and can change much with that order. The plasma energy and colour can be far off if the moments are false.", "The lowest plasmon is taken as the first energy at which ε₁ rises through zero with an ε₂ under 2, or under 5 if that zero is sharp. The strongest peak of energy loss can lie far higher. Over 8 eV ε₁ often grazes zero, so the plasmon can be many eV wide, and another zero could have counted. Its energy hasn't been tested against measurement.", "The remaining notes are on the crystal's structure and ground state.", "r²SCAN puts the magnetic metals Cr, Fe and Co too low in energy beside many of their compounds, so one that has been made can seem unstable, most of all where that element is among its competing phases.", "r²SCAN can give a metal moments that are too large, or that the real one lacks, and can choose the wrong order."], "structure": {"cell": {"a": 4.881, "b": 5.397, "c": 7.119}, "sites": [["Hf", "4e", 0, 0.25, 0.6199], ["Fe", "4c", 0.25, 0.25, 0.25], ["Ir", "4a", 0, 0, 0]], "relaxed_in": "r²SCAN", "starting_structure": "a calculated one from the Alexandria database"}, "values": {"unscreened_plasma_energy_of_free_electrons_eV": 3.84, "least_unscreened_plasma_energy_over_polarisations_eV": 3.22, "polarisation_of_plasmon_and_onset": "along a", "lowest_plasmon_eV": 16.52, "interband_onset_eV": null, "reflectance_percent": {"450 nm": 57, "550 nm": 56, "633 nm": 58, "650 nm": 58}, "permittivity_at_633_nm": {"ε1": 3.1, "ε2": 29}, "interband_ε2": {"0.5 eV": 41, "0.75 eV": 33, "1 eV": 34, "1.25 eV": 31, "1.5 eV": 33, "2 eV": 29, "3 eV": 19, "5 eV": 10}, "colour_CIELAB": {"L*": 80, "a*": 1, "b*": 0, "C*": 1}, "sunlight_absorbed_by_an_opaque_piece_percent": 42, "daylight_through_a_10_nm_film_percent": 17, "width_of_hyperbolic_range_eV": 0.0, "absorption_of_a_small_sphere_in_water_um2_per_um3": {"400 to 700 nm": 11, "700 to 1350 nm": 3.7}, "mean_interband_ε2_from_800_to_2500_nm": 33}, "ground_state": {"method": "r²SCAN", "program": "dft", "energy_above_hull_meV_per_atom": 51, "magnetic_order": "ferromagnetic"}, "notes_on_the_results": {"notes": ["The free electrons' plasma energy is 3.84 eV (4.2 along a, 3.2 along b and 4.0 along c). The plasmon is given for light polarised along a, where the crystal conducts best. That polarisation's ε₁ first rises through zero at 0.90 eV, but with an ε₂ of 38 that is too damped to count as a plasmon. The lowest zero that is sharp, or has little loss, is the plasmon at 16.52 eV.", "For light polarised along a, the ε₂ of the transitions between bands is already over 1 at 0.3 eV, the lowest energy that is looked at, so no onset is given. A clear window, in which it stays under 1 just above the plasmon, is looked for only where the plasmon lies under 5 eV.", "At 633 nm, by axis, ε is 2.5 + 29i along a, 7.5 + 24i along b and −0.80 + 35i along c. Depending on the polarisation, it reflects 58% along a, 53% along b and 63% along c, a contrast of 10 points.", "The absorption of a small sphere of it in water has no strong, clear peak between 0.5 and 5 eV, but rises to 53 μm² per μm³ by 5 eV. The sphere's plasmon needs ε₁ near −3.5 and a small ε₂.", "From 1.93 eV to 2.86 eV, ε₁ is negative for one polarisation and positive for another, and that is the widest of several such stretches. But to count as hyperbolic it has to be larger in size than ε₂ in both, and no such range is 0.05 eV wide. Within that stretch it comes nearest at 2.69 eV, where ε is −3.3 + 20i along a, 4.5 + 26i along b and −3.1 + 22i along c."]}, "run_times": {"this_property": ["r²SCAN single point with independent-particle optics (6 atoms, 1,024 k-points, 122 bands, k·p interpolation between the k-points, spin-polarised): 72 s on 16 vCPUs (AMD EPYC)."]}}